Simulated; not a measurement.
{"formula": "Ti8CN4", "space_group": "R-3m", "property": "surface energy and work function", "of": {"face": "(0 0 0 1)", "terminations": ["C, with 4 Ti at 1.28 Å beneath it as cut", "4 Ti, with 4 N at 1.17 Å beneath it as cut"]}, "method": {"name": "r²SCAN on a slab", "program": "dft", "known_error": "In our r²SCAN tests, work functions were 0.2 eV too low on average and up to 0.7 (37 faces of 16 crystals), and five elements' mean surface energies within 21% of measurement; compounds' are untested."}, "notes": ["The surface stress is rough: in our test on one face of a metal, it went from 0.8 to 1.9 N/m with the mesh and the thickness.", "The cut breaks 38.7 Ti–Ti (3.07 to 3.11 Å) and 9.7 Ti–C (2.12 Å) bonds per nm², for the two new faces together.", "The slab's two sides differ, so its energy and stress are their means, and any pair of numbers is in the order of the terminations.", "The slab is bare and stoichiometric. A learned potential (PET-OMat) chose its cut and starting positions, from which r²SCAN relaxed it, with its middle held. A reconstruction may have been missed, and no other thickness was tried."], "structure": {"cell": {"a": 5.98, "c": 14.677}, "sites": [["Ti", "6c", 0, 0, 0.2457], ["Ti", "18h", 0.1637, 0.8363, 0.0871], ["C", "3a", 0, 0, 0], ["N", "3b", 0, 0, 0.5], ["N", "9d", 0.5, 0, 0.5]], "relaxed_in": "r²SCAN", "starting_structure": "a calculated one from the Alexandria database", "slab": {"atoms": 39, "thickness_A": 14.7, "surface_cell": {"a": 5.98, "b": 5.98, "gamma": 120.0}}}, "values": {"mean_surface_energy_J_per_m2": 2.88, "work_function_eV": [5.3, 4.86], "mean_tensile_surface_stress_averaged_over_directions_N_per_m": 1.0, "outer_atoms_move_out_from_slab_middle_A": [{"C": -0.12}, {"Ti": -0.04}]}, "ground_state": {"method": "r²SCAN", "program": "dft", "energy_above_hull_meV_per_atom": 31, "magnetic_order": "none"}, "notes_on_the_results": {"notes": ["Another cut of this face gives 2.88 J/m²."]}, "run_times": {"this_property": ["The learned potential PET-OMat, first guess at the structure, which DFT may not use (13 atoms): 11 s on 4 vCPUs (AMD EPYC).", "The learned potential PET-OMat, screening and relaxations of candidate slabs, 3 runs (at most 112 atoms): from 46 s (1 face) to 3.8 min (13 faces) on 16 vCPUs (AMD EPYC), summing to 5.8 min.", "r²SCAN relaxation in a fixed cell, 5 runs (cell with vacuum): from 42 s (39 atoms, 49 k-points, 5 steps) to 2.0 min (78 atoms, 28 k-points, 6 steps) on 16 vCPUs (AMD EPYC), summing to 6.1 min.", "r²SCAN single point, 10 runs: from 23 s (13 atoms, 1,400 k-points) to 2.2 min (78 atoms, 60 k-points, cell with vacuum) on 16 vCPUs (AMD EPYC), summing to 11 min.", "Together these used 6.2 vCPU-hours.", "These runs were for 5 cuts of its faces together."]}}